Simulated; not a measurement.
{"formula": "Cs(NH3)OH", "space_group": "C2/m", "property": "effective masses", "method": {"name": "r²SCAN+rVV10 without spin–orbit coupling or phonons, as the bare bands' conductivity masses, averaged over each edge's carriers at 300 K", "program": "The DFT code and BoltzTraP2 26.3.1", "known_error": "We have no test on bands as narrow as its holes', whose masses depend strongly on the functional, and whose real carriers often hop as small polarons, while in our tests the electrons' masses of 12 semiconductors were 8% off HSE06's."}, "notes": ["The layers lie in the ab plane.", "A carrier's mass is the harmonic mean over directions.", "The distance to the next band is the least at one k-point, among the states within 0.1 eV of the edge.", "Coordinates of k are in the reciprocal axes of the conventional cell.", "The remaining notes are on the crystal's structure and ground state.", "The gap in r²SCAN+rVV10 is typically 20 to 30% too narrow, by our tests."], "caution": "The crystal's structure or ground state is in some doubt; see the notes after the results.", "values": {"electron_mass_mₑ": 0.45, "electron_masses_by_direction_mₑ": {"at 16° from c": 0.39, "at 16° from the normal to the bc plane": 0.45, "along b": 0.52}, "electron_mass_within_layers_mₑ": 0.48, "electron_density_of_states_mass_mₑ": 0.45, "effective_density_of_conduction_states_at_300_K_per_cm3": 7.5e+18, "conduction_bottom_at": "Γ", "distance_to_the_next_conduction_band_eV": 1.94, "hole_mass_mₑ": 10, "hole_masses_by_direction_mₑ": {"along b": 8.0, "at 3° from the normal to the bc plane": 12, "at 3° from c": 12}, "hole_mass_within_layers_mₑ": 9.6, "hole_density_of_states_mass_mₑ": 14, "effective_density_of_valence_states_at_300_K_per_cm3": 1.3e+21, "valence_top_at": "near k = (0, 0, 0.3)", "distance_to_the_next_valence_band_eV": 0.0}, "structure": {"cell": {"a": 9.539, "b": 5.29, "c": 8.316, "beta": 124.4}, "sites": [["Cs", "4i", 0.0746, 0, 0.3225], ["O", "4i", 0.2718, 0, 0.7579], ["N", "4i", 0.3351, 0, 0.1564], ["H", "4i", 0.3083, 0, 0.0179], ["H", "4i", 0.3921, 0, 0.813], ["H", "8j", 0.2179, 0.3416, 0.8274]], "relaxed_in": "r²SCAN+rVV10", "starting_structure": "a calculated one from the Alexandria database"}, "ground_state": {"method": "r²SCAN+rVV10", "program": "dft", "energy_above_hull_meV_per_atom": 24, "magnetic_order": "none"}, "notes_on_the_results": {"notes": ["The remaining notes are on the crystal's structure and ground state.", "The crystal lies 24 meV per atom above another structure of this formula, one from the Materials Project in space group P2_1/c."]}, "run_times": {"this_property": ["r²SCAN+rVV10 single point with band energies, 5 runs (14 atoms, 60 k-points): from 7 s (bands at 93 k-points) to 13 s (bands at 294 k-points) on 16 vCPUs (Intel Xeon), summing to 53 s.", "r²SCAN+rVV10 single point with band energies (14 atoms, 60 k-points, bands at 1 k-point): 9 s on 4 vCPUs (Intel Xeon).", "BoltzTraP2, band interpolation and Boltzmann transport (14 atoms, 5 bands, 616 irreducible k-points): 6 s on 4 vCPUs (AMD EPYC).", "Together these used 15 vCPU-minutes."]}}